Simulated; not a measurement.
{"formula": "MoO3", "space_group": "P6/mmm", "property": "elastic stiffness", "method": {"name": "r²SCAN, from the stresses under strains of about 1% with the atoms relaxed, at 0 K", "program": "dft", "known_error": "In our tests of r²SCAN on semiconductors and insulators without moments, the bulk modulus was typically 6% from the measured one (167 crystals), and the shear modulus 4%, mostly too high (57). The strained cells have tetrahedra with Blöchl's correction."}, "notes": ["The constants are the independent ones, in Voigt's notation, with x along a and y in the plane of a and b.", "The first three moduli are a polycrystal's, as Hill's means of Reuss's and Voigt's bounds, and they give the sound speeds and the Debye temperature. The hydrostatic bulk modulus is a single crystal's, in the limit of zero pressure. The minimum conductivity is Cahill's estimate of what vibrations alone would carry in the same solid fully disordered, at high temperature, and isn't the crystal's.", "An elastically stable crystal can still have unstable vibrations."], "caution": "The crystal's structure or ground state is in some doubt; see the notes after the results.", "structure": {"cell": {"a": 7.375, "c": 3.79}, "sites": [["Mo", "3f", 0.5, 0, 0], ["O", "3g", 0.5, 0, 0.5], ["O", "6l", 0.2149, 0.4298, 0]], "relaxed_in": "r²SCAN", "starting_structure": "a calculated one from the Alexandria database"}, "values": {"bulk_modulus_GPa": 176, "shear_modulus_GPa": 112, "young_modulus_GPa": 276, "poisson_ratio": 0.24, "elastically_stable": true, "elastic_constants_GPa": {"C11": 369, "C12": 85.7, "C13": 36.7, "C33": 544, "C44": 59.6}, "density_g_per_cm3": 4.02, "hydrostatic_bulk_modulus_GPa": 175, "bulk_modulus_bounds_GPa": [175, 178], "shear_modulus_bounds_GPa": [96.1, 127], "universal_anisotropy_index": 1.6, "bulk_over_shear_modulus": 1.58, "young_moduli_along_x_y_z_GPa": [347, 347, 538], "linear_compressibilities_along_x_y_z_per_TPa": [2.08, 2.08, 1.56], "longitudinal_sound_speed_km_per_s": 9.0, "transverse_sound_speed_km_per_s": 5.27, "mean_sound_speed_km_per_s": 5.84, "debye_temperature_K": 707, "minimum_lattice_thermal_conductivity_W_per_m_K": 1.8}, "measured": ["Measured on MoO3 (Pnma): Debye temperature 340 K (calorimetric, specific heat).", "Measured on MoO3 (orthorhombic, Pnma): density 4.69 g/cm³.", "Measured on MoO3 (rhombic, Pnma): density 4.7 g/cm³."], "ground_state": {"method": "r²SCAN", "program": "dft", "energy_above_hull_meV_per_atom": 111, "magnetic_order": "none"}, "notes_on_the_results": {"notes": ["The remaining notes are on the crystal's structure and ground state.", "The crystal lies 111 meV per atom above another structure of this formula, one from the Materials Project in space group P2_1/c.", "Another structure of this formula, a measured one (COD 9014987) in space group Pnma, lies 83 meV per atom below the crystal.", "In r²SCAN, a gap as narrow as this crystal's is often half the real one, or less."]}, "run_times": {"this_property": ["r²SCAN relaxation in a fixed cell for the elastic constants, 4 runs (12 atoms, 1,458 k-points): from 9 s to 29 s (both of those: 3 steps) on 16 vCPUs (AMD EPYC), summing to 77 s."]}}